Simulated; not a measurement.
{"formula": "ScF3", "space_group": "Pm-3m", "property": "surface energy and band edges", "of": {"face": "(1 1 1)", "termination": "half a plane of F, with Sc at 1.16 Å beneath it as cut"}, "method": {"name": "r²SCAN on a slab", "program": "dft"}, "notes": ["The cut leaves half of one plane on each side, and a face that ends in a whole plane can have very different values.", "The cut breaks 10.7 Sc–F (2.01 Å) bonds per nm², for the two new faces together.", "The slab is bare and stoichiometric. A learned potential (PET-OMat) chose its cut and starting positions, from which r²SCAN relaxed it.", "The remaining notes are on the crystal's structure and ground state.", "The gap of a halide in r²SCAN is typically 25 to 35% too narrow, by our tests."], "caution": "Some of these results are doubtful; see the notes after them.", "structure": {"cell": {"a": 4.03}, "sites": [["Sc", "1a", 0, 0, 0], ["F", "3d", 0.5, 0, 0]], "relaxed_in": "r²SCAN", "starting_structure": "a measured one from the Crystallography Open Database", "slab": {"atoms": 56, "thickness_A": 16.3, "surface_cell": {"a": 5.7, "b": 9.87, "gamma": 90.0}}}, "values": {"surface_energy_J_per_m2": null, "ionisation_energy_eV": null, "electron_affinity_eV": null}, "ground_state": {"method": "r²SCAN", "program": "dft", "energy_above_hull_meV_per_atom": 0, "magnetic_order": "none"}, "notes_on_the_results": {"notes": ["More than 3.5 Å below the face, neighbouring atoms move 0.5 Å against each other as the slab relaxes, so it may no longer be a piece of this crystal. So its figures are unreliable, and none is given as a value."], "on_the_method": {"known_error": "None applies, since it gives no value."}}, "run_times": {"this_property": ["The learned potential PET-OMat, first guess at the structure, which DFT may not use (4 atoms): 9 s on 4 vCPUs (AMD EPYC).", "The learned potential PET-OMat, screening and relaxations of candidate slabs, 3 runs (at most 128 atoms): from 41 s (1 face) to 3.2 min (7 faces) on 16 vCPUs, summing to 5.2 min.", "r²SCAN relaxation in a fixed cell, 4 runs (cell with vacuum): from 11 s (32 atoms, 9 k-points, 5 steps) to 63 s (56 atoms, 6 k-points, 12 steps) on 16 vCPUs (AMD EPYC), summing to 1.9 min.", "r²SCAN relaxation in a fixed cell (20 atoms, 12 k-points, cell with vacuum, 4 steps): 30 s on 4 vCPUs (AMD EPYC).", "r²SCAN single point, 8 runs: from 3 s (8 atoms, 96 k-points) to 41 s (28 atoms, 20 k-points, cell with vacuum) on 4 vCPUs, summing to 2.2 min.", "r²SCAN single point, 2 runs (cell with vacuum): 13 s (48 atoms, 16 k-points) and 28 s (56 atoms, 12 k-points) on 16 vCPUs (AMD EPYC).", "r²SCAN single point with band energies, 2 runs (cell with vacuum): 26 s (48 atoms, 16 k-points, bands at 17 k-points) and 29 s (28 atoms, 20 k-points, bands at 33 k-points) on 16 vCPUs (AMD EPYC).", "r²SCAN single point with band energies (4 atoms, 5×5×5 k-mesh, bands at 1 k-point): 4 s on 4 vCPUs (AMD EPYC).", "HSE06 single point with band energies (4 atoms, 5×5×5 k-mesh, bands at 1 k-point): 7 s on 16 vCPUs (AMD EPYC).", "HSE06 single point, 2 runs (9 k-points, cell with vacuum): 86 s (20 atoms) and 2.1 min (32 atoms) on 16 vCPUs (AMD EPYC).", "Together these used 3.5 vCPU-hours.", "These runs were for 3 cuts of its faces together."]}}